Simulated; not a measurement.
{"formula": "NdPtSn", "space_group": "Pnma", "property": "Bader charges", "method": {"name": "r²SCAN, with Bader's analysis of the density", "program": "our DFT code", "known_error": "In our tests on ten compounds of lanthanides with 4f in the core, our DFT code's charge on the lanthanide was 0.03 to 0.08 e higher than VASP's, and no other element's differed by more."}, "notes": ["A Bader charge is not an oxidation state: in a salt it's usually smaller, and in an alloy it also counts how the atoms share the space.", "Our own script averages the atoms' charges, and gives any maximum of the density on a bond between two like atoms of a non-metal or metalloid to those atoms.", "Electrons between the atoms, as in an electride, count as an atom's unless the density has a maximum there.", "The values leave out spin–orbit coupling.", "The remaining notes are on the crystal's structure and ground state.", "Nd is calculated as trivalent, with its 4f electrons held in the core, so their moment and levels are left out. Its PAW file is pslibrary's, regenerated with an added f projector that was set by agreement with VASP.", "The ground state's values with spin–orbit coupling are our DFT code's without it, plus the changes that VASP finds in r²SCAN, since our DFT code can't add it with our PAW files that hold 4f electrons in the core."], "structure": {"cell": {"a": 7.465, "b": 4.626, "c": 8.06}, "sites": [["Nd", "4c", 0.0128, 0.25, 0.1956], ["Pt", "4c", 0.291, 0.25, 0.9095], ["Sn", "4c", 0.1767, 0.25, 0.5843]], "relaxed_in": "r²SCAN", "starting_structure": "a calculated one from the Materials Project"}, "values": {"mean_charges_e": {"Nd": 1.59, "Pt": -1.62, "Sn": 0.03}, "mean_basin_volumes_Å3": {"Nd": 20.0, "Pt": 27.3, "Sn": 22.3}}, "ground_state": {"method": "r²SCAN", "program": "our DFT code", "energy_above_hull_meV_per_atom": 0, "magnetic_order_without_4f_moments": "none"}, "run_times": {"this_property": ["Our DFT code, r²SCAN single point with Bader charges (12 atoms, 320 k-points): 19 s on 16 vCPUs (AMD EPYC)."]}}